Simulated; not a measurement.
{"formula": "MoBr3", "space_group": "P6_3/mcm", "property": "Bader charges", "method": {"name": "r²SCAN+U+rVV10 (U = 2.7 eV on Mo), with Bader's analysis of the density", "program": "our DFT code", "known_error": "In our tests on over 100 crystals, our DFT code's and VASP's mean charges of an element differed by 0.01 e in the median, and by about 0.3 e at most, in perchlorates, where our DFT code's match a calculation with all the electrons."}, "notes": ["A Bader charge is not an oxidation state: in a salt it's usually smaller, and in an alloy it also counts how the atoms share the space.", "Our own script averages the atoms' charges, and gives any maximum of the density on a bond between two like atoms of a non-metal or metalloid to those atoms.", "The remaining notes are on the crystal's structure and ground state.", "A real form can lie above another if it is made at high pressure or temperature. DFT can also misrank two forms, as r²SCAN puts rutile above anatase, and hcp Co above bcc.", "r²SCAN+U+rVV10 can choose the wrong magnetic order, or give one to a crystal that really has none."], "caution": "The crystal's structure or ground state is in some doubt; see the notes after the results.", "structure": {"cell": {"a": 6.557, "c": 6.422}, "sites": [["Mo", "2b", 0, 0, 0], ["Br", "6g", 0.3158, 0, 0.25]], "relaxed_in": "r²SCAN+U+rVV10 (U = 2.7 eV on Mo)", "starting_structure": "a calculated one from the Materials Project"}, "values": {"mean_charges_e": {"Mo": 1.51, "Br": -0.5}, "mean_basin_volumes_Å3": {"Mo": 15.0, "Br": 34.7}}, "ground_state": {"method": "r²SCAN+U+rVV10", "program": "our DFT code", "energy_above_hull_meV_per_atom": 31, "magnetic_order": "antiferromagnetic"}, "notes_on_the_results": {"notes": ["The remaining notes are on the crystal's structure and ground state.", "The crystal's relaxation moved far from the starting structure.", "The crystal lies 31 meV per atom above another structure of this formula, one built by analogy with a form of CrBr₃, in space group R-3.", "A U works against bonds between atoms of Mo or W, and favours moments in their place. In this crystal, atoms of Mo or W have moments, and their polyhedra share edges or faces. Not all such neighbours really bond. But if these do, their moments, their couplings and the gap may be false, and a form with shorter bonds may be more stable.", "The gap in r²SCAN+U+rVV10 may be too narrow, but a U on Mo or W can also open a gap in a crystal that is really a metal."]}, "run_times": {"this_property": ["Our DFT code, r²SCAN+U+rVV10 single point with Bader charges (8 atoms, 6×6×6 k-mesh, spin-polarised): 40 s on 4 vCPUs (AMD EPYC)."]}}